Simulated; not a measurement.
{"formula": "Na6MnO4", "space_group": "P6_3mc", "property": "relaxed structure and formation energy", "method": {"name": "r²SCAN+U (U = 1.7 eV on Mn)", "program": "dft", "known_error": "On oxides and halides with a U in our tests, it missed measured formation enthalpies by 0.03 eV per atom and volumes by 1% on average. Its competing phases and elements may have used one too. Put on one zero, their energies agreed within 0.13 meV per atom in nine of ten, but about one magnetic run in fifty ended in another state."}, "notes": ["A learned potential took the relaxation's first steps, and DFT finished it. No distortion of lower symmetry was looked for, except any that an order of spins or orbitals brings, so the crystal may be unstable against one.", "The hull is built from a list of measured and predicted phases of these elements, in the same method. Most of those were relaxed by a learned potential and then loosely by DFT, which in a few left the potential's cell as it was.", "The energies of the metals with a U, and of O₂, F₂ and Cl₂, each have a shift that is fitted to measured formation enthalpies.", "A label such as Na1 counts that element's sites, in the structure's order.", "The formation energy is relative to bcc Na, Mn's fitted energy and O₂'s fitted energy.", "In our tests on oxides of divalent Mn or Ni, the gap in r²SCAN with a U was mostly too narrow, by up to 1.8 eV.", "r²SCAN+U can choose the wrong magnetic order, or give one to a crystal that really has none."], "caution": "Some of these results are doubtful; see the notes after them.", "structure": {"cell": {"a": 7.636, "c": 5.867}, "sites": [["Na", "6c", 0.1401, 0.8599, 0], ["Na", "6c", 0.4616, 0.5384, 0.3316], ["Mn", "2b", "1/3", "2/3", 0.7262], ["O", "2b", "1/3", "2/3", 0.0697], ["O", "6c", 0.1869, 0.8131, 0.6088]], "relaxed_in": "r²SCAN+U (U = 1.7 eV on Mn)", "before_relaxation": {"source": "a calculated one from the Materials Project", "space_group": "P6_3mc", "cell": {"a": 7.608, "c": 5.843}, "sites": [["Na", "6c", 0.1402, 0.8598, 0], ["Na", "6c", 0.462, 0.538, 0.3314], ["Mn", "2b", "1/3", "2/3", 0.7261], ["O", "2b", "1/3", "2/3", 0.0684], ["O", "6c", 0.1871, 0.8129, 0.6099]]}}, "values": {"formation_energy_eV_per_atom": -1.527, "energy_above_hull_meV_per_atom": 14, "band_gap_eV": 1.13, "gap_is_direct": true, "least_direct_gap_eV": 1.13, "density_g_per_cm3": 2.88, "volume_Å3_per_atom": 13.47, "magnetic_order": "ferromagnetic", "kind_of_order_is_decided_in_this_method": false, "net_moment_μB_per_formula_unit": 5.0, "dimensions_of_bonding": 3, "is_polar": true, "nearest_neighbours_Å": {"Mn–O": 2.02, "Na–O": 2.29}, "neighbours": {"Na1": "4 O (2 at 2.32, 1 at 2.38 and 1 at 2.59 Å) [NaO₄, with angles of 84, 103, 110 and 135°]", "Na2": "5 O (1 at 2.29, 2 at 2.45 and 2 at 2.75 Å) [1 more O at 3.05 Å]", "Mn": "4 O (1 at 2.02 and 3 at 2.06 Å) [MnO₄ tetrahedron]", "O1": "1 Mn at 2.02 Å and 6 Na (3 at 2.29 and 3 at 2.59 Å)", "O2": "1 Mn at 2.06 Å and 7 Na (5 at 2.32 to 2.45 and 2 at 2.75 Å)"}, "shortest_distances_of_other_pairs_Å": {"Na–Mn": 2.78, "Na–Na": 2.82}, "lowest_mixture_of_other_formulas": [{"formula": "Na14Mn2O9", "space_group": "P-3", "share_of_atoms": 0.909, "formation_energy_eV_per_atom": -1.527}, {"formula": "Na2MnO2", "space_group": "C2/c", "share_of_atoms": 0.091, "formation_energy_eV_per_atom": -1.68, "structure_is_from": "the Materials Project"}], "energy_above_that_mixture_meV_per_atom": 14}, "notes_on_the_results": {"notes": ["Another state ties with parallel spins, which are shown by convention.", "The lowest orders that were compared lie within 1 meV per magnetic atom of each other, so in this method the crystal would order only below about 10 K, if at all, unless other pairs of spins couple more strongly.", "Through its 4 O, Na1 shares edges with 4 Na and 1 Mn, and corners with 15 Na (Na–O–Na 88 to 150°) and 2 Mn. Through its 5 O, Na2 shares edges with 8 Na and 2 Mn, and corners with 13 Na (Na–O–Na 117 to 150°) and 1 Mn. Through its 4 O, Mn shares edges with 9 Na, and corners with 9 Na.", "Another structure of this formula, one from the Materials Project in space group P4_2/nmc, lies 3 meV per atom below the crystal, which counts as a tie, and its volume is about 2% larger.", "The relaxed crystal is itself among the listed phases, one from the Materials Project, and the Materials Project or the COD lists a sample in its space group.", "The magnetic order is undecided, since the lowest states are too close to rank with confidence.", "The gap depends on the order: in r²SCAN+U and on the same k-points, another state, with opposed spins and no net moment, has a gap that is 0.14 eV wider.", "Occupations of the d shells' natural orbitals, out of 1 for each spin, with U = 1.7 eV on Mn: Mn, majority 1.00 × 2, 0.98 × 3 and minority 0.10 × 3, 0.06 × 2.", "The band gap is direct, at Γ. Both edges of the gap belong to the majority spin. The valence bands are as high at M, to within 0.01 eV."]}, "run_times": {"relaxation_and_ground_state": ["The learned potential PET-OMat, first guess at the structure, which DFT may not use (22 atoms): 9 s on 4 vCPUs (Intel Xeon).", "r²SCAN+U single point, 4 runs (22 atoms, spin-polarised): from 18 s to 22 s (both of those: 36 k-points, light settings) on 4 vCPUs (AMD EPYC), summing to 81 s.", "r²SCAN+U single point, 6 runs (spin-polarised): from 15 s (22 atoms, 175 k-points) to 58 s (44 atoms, 126 k-points) on 16 vCPUs (AMD EPYC), summing to 2.5 min.", "r²SCAN+U relaxation (22 atoms, 36 k-points, spin-polarised, 6 steps): 16 s on 16 vCPUs (AMD EPYC).", "r²SCAN+U single point with band energies, 2 runs (22 atoms, 252 k-points, spin-polarised): 21 s (bands at 19 k-points) and 25 s (bands at 40 k-points) on 16 vCPUs (AMD EPYC).", "Together these used 62 vCPU-minutes."]}}